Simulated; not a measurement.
{"formula": "GaV2O5", "space_group": "C2/c", "property": "orbital make-up of the electronic states", "method": {"name": "r²SCAN+U (U = 1 eV on V), with Löwdin's projections of the states", "program": "our DFT code", "known_error": "In our tests on eleven compounds of Cr to Ni, VASP's U, which acts on other orbitals than our DFT code's, gave the d states 1 to 9 points more of the valence edge, in one made the lowest empty state another band's, and moved the d states' centre up by up to 0.4 eV and the anion's p down by up to 0.6 in the five where those were compared, while another choice of orbitals often changes a share by 10 to 60% of itself."}, "notes": ["Our DFT code projects the states on free atoms' orbitals, made orthogonal by Löwdin's method, and our own script averages over energy, so counts and shares are approximate.", "A shell's centre is the mean energy of the middle 80% of its filled states, over all its element's atoms, and its marks are the means around their 10% and 90% points. Its count includes its share of the bonds, so a formally empty shell has one too.", "What a shell has below the lowest energy that is counted, as in the 2s bands of N, O and F, is left out, so its count can be short.", "Energies are from the valence-band top, and states are counted down to −12 eV, or −17 for Ga 4s. A shell may have gaps between its marks, so its centre is a mean and needn't be a level. Weight in a distant band can pull a mark far out, and the centre too.", "The U lowers the filled states of the shell that it acts on and raises the empty ones, so these figures depend on its size.", "The shares of the highest filled and the lowest empty state are means over any states that are degenerate with them. Those within 0.3 eV can differ, since a flatter band nearby can outweigh that state.", "The rest of the states lies in shells that aren't named, such as most elements' outer s, or in no orbital, as between the atoms. Most metals' empty p shells aren't projected on, so their neighbours' counts and shares take in part of that weight.", "The remaining notes are on the crystal's structure and ground state.", "In our tests on oxides, the gap in r²SCAN with a U missed measured ones by 0.5 eV on average, and was about as often too wide as too narrow.", "r²SCAN+U can choose the wrong magnetic order, or give one to a crystal that really has none."], "caution": "The crystal's structure or ground state is in some doubt; see the notes after the results.", "structure": {"cell": {"a": 7.597, "b": 7.853, "c": 7.428, "beta": 121.1}, "sites": [["Ga", "4e", 0, 0.3705, 0.25], ["V", "4a", 0, 0, 0], ["V", "4c", 0.25, 0.25, 0], ["O", "4e", 0, 0.8911, 0.25], ["O", "8f", 0.0363, 0.2452, 0.0691], ["O", "8f", 0.2189, 0.488, 0.8883]], "relaxed_in": "r²SCAN+U (U = 1 eV on V)", "starting_structure": "a calculated one from the Alexandria database"}, "values": {"filled_shells": {"Ga 4s": {"electrons_per_atom": 0.4, "centre_eV": -7.48, "lower_mark_eV": -8.2, "upper_mark_eV": -4.3}, "Ga 4p": {"electrons_per_atom": 0.7, "centre_eV": -5.25, "lower_mark_eV": -6.4, "upper_mark_eV": -2.9}, "V 3d": {"electrons_per_atom": 3.0, "centre_eV": -2.93, "lower_mark_eV": -6.0, "upper_mark_eV": -0.4}, "O 2p": {"electrons_per_atom": 5.0, "centre_eV": -3.97, "lower_mark_eV": -6.4, "upper_mark_eV": -2.1}}, "shares_within_0.3_eV_of_the_valence_band_top_percent": {"V 3d": 76, "O 2p": 20, "Ga 4s": 1, "the rest": 3}, "shares_within_0.3_eV_of_the_conduction_band_bottom_percent": {"V 3d": 81, "O 2p": 16, "Ga 4p": 1, "Ga 4s": 1, "the rest": 2}, "shares_of_the_highest_filled_state_percent": {"V 3d": 77, "O 2p": 20, "Ga 4p": 1, "the rest": 2}, "shares_of_the_lowest_empty_state_percent": {"V 3d": 81, "O 2p": 14, "Ga 4p": 2, "Ga 4s": 1, "the rest": 2}}, "ground_state": {"method": "r²SCAN+U", "program": "our DFT code", "energy_above_hull_meV_per_atom": 112, "magnetic_order": "antiferromagnetic"}, "notes_on_the_results": {"notes": ["The remaining notes are on the crystal's structure and ground state.", "Another structure of this formula, one from the Materials Project in space group P-1, lies 111 meV per atom below the crystal.", "The electrons with a U may settle in several states, and this is the lowest that a search found in this cell."]}, "run_times": {"this_property": ["Our DFT code, r²SCAN+U single point with density of states (16 atoms, 180 k-points, 1,089-point k-mesh for the density of states, spin-polarised): 1.8 min on 16 vCPUs (AMD EPYC)."]}}